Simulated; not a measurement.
{"formula": "BaTmAuTe3", "space_group": "Cmcm", "property": "band gap", "method": {"name": "HSE06, without phonons or spin–orbit coupling, but for the values that name the coupling", "program": "our DFT code", "known_error": "In our tests on six semiconductors with 4f electrons in the core, HSE06's gap was narrower than the measured one, mostly an edge of absorption, by 0.35 eV on average and by up to 0.6."}, "notes": ["HSE06's band edges were sought on its k-mesh, at points where the ground state's bands lie at or near their edges, and where its own levels pointed to a narrower gap. So a place that symmetry doesn't fix is usually taken from those bands, and is only rough.", "Real 4f levels can lie within the gap, and absorb light below it.", "Coordinates of k are in the reciprocal axes of the conventional cell.", "The remaining notes are on the crystal's structure and ground state.", "Tm is calculated as trivalent, with its 4f electrons held in the core, so their moment and levels are left out. Its PAW file is pslibrary's, regenerated with an added f projector that was set by agreement with VASP.", "Tm's empty 4f level may really lie below the conduction band, and narrow the gap.", "The ground state's values with spin–orbit coupling are our DFT code's without it, plus the changes that VASP finds in r²SCAN, since our DFT code can't add it with our PAW files that hold 4f electrons in the core."], "caution": "The crystal's structure or ground state is in some doubt; see the notes after the results.", "values": {"band_gap_eV": 1.17, "gap_type": "indirect", "valence_top_at": "Γ", "conduction_bottom_at": "zone-boundary point k = (0, 1, 0)", "least_direct_gap_eV": 1.46, "least_direct_gap_at": "near k = (0, 0.5, 0)", "band_gap_with_spin_orbit_eV": 0.98, "least_direct_gap_with_spin_orbit_eV": 1.29}, "structure": {"cell": {"a": 4.424, "b": 14.883, "c": 11.32}, "sites": [["Ba", "4c", 0, 0.2413, 0.25], ["Tm", "4a", 0, 0, 0], ["Au", "4c", 0, 0.5372, 0.25], ["Te", "4c", 0, 0.9221, 0.25], ["Te", "8f", 0, 0.3613, 0.5475]], "relaxed_in": "r²SCAN+rVV10", "starting_structure": "a calculated one from the Alexandria database"}, "ground_state": {"method": "r²SCAN+rVV10", "program": "our DFT code", "energy_above_hull_meV_per_atom": 1, "band_gap_eV": 0.85, "band_gap_with_spin_orbit_eV": 0.67, "magnetic_order_without_4f_moments": "none"}, "notes_on_the_results": {"notes": ["The gap with spin–orbit coupling is HSE06's, less the 0.19 eV that the coupling takes from the gap in VASP's r²SCAN on this structure. That is only an estimate, and may be too wide, since VASP's band edges weren't searched for. The least direct gap with it is estimated in the same way. The coupling can't be added in our DFT code, since our PAW files with 4f electrons in the core are only scalar-relativistic.", "The remaining notes are on the crystal's structure and ground state.", "The ground state's band edges weren't searched for again with spin–orbit coupling, so its gap with that may be too wide."]}, "run_times": {"this_property": ["Our DFT code, HSE06 single point with band energies (12 atoms, 48 k-points, bands at 1 k-point): 2.8 min on 16 vCPUs (Intel Xeon)."]}}